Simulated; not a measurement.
{"formula": "ScMg3Au2", "space_group": "Pmc2_1", "property": "Mössbauer parameters", "of": {"nucleus": "197Au"}, "method": {"name": "r²SCAN", "program": "dft", "known_error": "Those of linear gold(I) were 11 to 38% too small, and those of square-planar gold(III) up to 1.9 mm/s off, most of all where the measured one is near zero."}, "notes": ["Spin–orbit coupling is left out, which can move the gradients at and beside Au. In our tests it moved some heavy elements' by next to nothing, and Bi's in Bi₂Se₃ by over half.", "The line was fitted to shifts from −1.47 to +2.45 mm/s, so one outside that range may be further off."], "values": {"sites": {"Au1": {"isomer_shift_mm_per_s": null, "quadrupole_splitting_mm_per_s": 1.29, "Vzz_1e21_V_per_m2": 12.2, "asymmetry": 0.08, "Vzz_axis": "at 81° to its shortest bond (to Mg)"}, "Au2": {"isomer_shift_mm_per_s": null, "quadrupole_splitting_mm_per_s": 2.07, "Vzz_1e21_V_per_m2": 18.1, "asymmetry": 0.69, "Vzz_axis": "along c (towards a neighbouring Mg)"}}}, "structure": {"cell": {"a": 4.343, "b": 8.328, "c": 6.561}, "sites": [["Sc", "2a", 0, 0.0701, 0], ["Mg", "2a", 0, 0.3117, 0.3805], ["Mg", "2b", 0.5, 0.1985, 0.6796], ["Mg", "2b", 0.5, 0.4238, 0.0682], ["Au", "2a", 0, 0.3715, 0.7896], ["Au", "2b", 0.5, 0.1171, 0.277]], "relaxed_in": "r²SCAN", "starting_structure": "a calculated one from the Alexandria database"}, "ground_state": {"method": "r²SCAN", "program": "dft", "energy_above_hull_meV_per_atom": 8, "magnetic_order": "none"}, "notes_on_the_results": {"notes": ["The parameters are for atoms at rest. Velocities are for the γ ray of 77.3 keV. The splitting has the sign of eQVzz, for the ground level's tabulated quadrupole moment Q of +547 mb (Stone, IAEA, INDC(NDS)-0833, 2021). A site's number counts its element's sites in the structure's order.", "At Au1 the isomer shift comes out as +6.30 mm/s.", "At Au2 the isomer shift comes out as +6.39 mm/s.", "By Löwdin's projections in the DFT code, Au1's d orbitals hold 9.80 electrons, and dxy + dx²−y² − (dxz + dyz)/2 − dz² is +0.01, with z along the axis of Vzz; Au2's d orbitals hold 9.72 electrons, and dxy + dx²−y² − (dxz + dyz)/2 − dz² is −0.01, with z along the axis of Vzz. These counts move charge from anions to cations, so they compare only between sites with like neighbours, and to about 0.03 electron. A positive imbalance makes Vzz more positive, but uneven p orbitals, which aren't counted, often outweigh it.", "The isomer shift is against a source in Pt, from the density at the nucleus by a straight line that is fitted to the measured shifts of 12 sites. It misses those by nearly a fifth of their range, so the shift isn't given as a value."]}, "run_times": {"this_property": ["r²SCAN single point with electric field gradients (12 atoms, 840 k-points): 3.5 min on 4 vCPUs (Intel Xeon).", "r²SCAN single point with electric field gradients on a coarser k-mesh as a check (12 atoms, 360 k-points): 69 s on 4 vCPUs (Intel Xeon).", "r²SCAN single point (12 atoms, 360 k-points): 68 s on 4 vCPUs (AMD EPYC).", "Together these used 23 vCPU-minutes."]}}